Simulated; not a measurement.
{"formula": "Mg4Ir2GeSi", "space_group": "P-6m2", "property": "orbital make-up of the electronic states", "method": {"name": "r²SCAN, with Löwdin's projections of the states", "program": "our DFT code", "known_error": "In our tests on 61 crystals, our DFT code and VASP agreed within 0.05 eV on a centre and 1 point on a share nine times in ten, but another choice of orbitals often changes a share by 10 to 60% of itself, and typically moves a centre by 0.1 eV, or by 0.3 for an early metal's d and 0.7 for a metal's p."}, "notes": ["Our DFT code projects the states on free atoms' orbitals, made orthogonal by Löwdin's method, and our own script averages over energy, so counts and shares are approximate.", "A shell's centre is the mean energy of the middle 80% of its filled states, over all its element's atoms, and its marks are the means around their 10% and 90% points. Its count includes its share of the bonds, so a formally empty shell has one too.", "Energies are from the Fermi level, and states are counted down to −12 eV, or −17 for Ge 4s, Ge 4p and Si 3p. A shell may have gaps between its marks, so its centre is a mean and needn't be a level. Weight in a distant band can pull a mark far out, and the centre too.", "Densities of states are of both spins, and are converged to about 5%, except beside narrow peaks and in dips. Those at the Fermi level are averaged over about 0.1 eV, so beside a steep edge they take in its tail.", "The rest of the states lies in shells that aren't named, such as most elements' outer s, or in no orbital, as between the atoms. Most metals' empty p shells aren't projected on, so their neighbours' counts and shares take in part of that weight.", "These states are calculated without spin–orbit coupling, which would split Ir 5d."], "values": {"filled_shells": {"Ir 5d": {"electrons_per_atom": 8.4, "centre_eV": -2.96, "lower_mark_eV": -4.9, "upper_mark_eV": -1.2}, "Ge 4s": {"electrons_per_atom": 1.6, "centre_eV": -9.38, "lower_mark_eV": -10.7, "upper_mark_eV": -4.0}, "Ge 4p": {"electrons_per_atom": 3.4, "centre_eV": -3.73, "lower_mark_eV": -6.0, "upper_mark_eV": -0.6}, "Si 3p": {"electrons_per_atom": 3.4, "centre_eV": -3.66, "lower_mark_eV": -5.9, "upper_mark_eV": -0.6}}, "states_at_the_fermi_level_per_eV_per_atom": 0.22, "mean_states_per_eV_per_atom_in_ranges_from_the_fermi_level": {"−1.5 to 0 eV": 0.48, "−0.3 to 0 eV": 0.34, "0 to 0.3 eV": 0.16, "0 to 1.5 eV": 0.16}, "shares_at_the_fermi_level_percent": {"Ir 5d": 33, "Ge 4p": 18, "Si 3p": 18, "Ge 4s": 2, "the rest": 30}, "states_at_the_fermi_level_per_eV_per_atom_of_its_element": {"Ir 5d": 0.28, "Ge 4s": 0.037, "Ge 4p": 0.31, "Si 3p": 0.31}}, "structure": {"cell": {"a": 4.219, "c": 8.79}, "sites": [["Mg", "2g", 0, 0, 0.3346], ["Mg", "2h", "1/3", "2/3", 0.1685], ["Ir", "1a", 0, 0, 0], ["Ir", "1d", "1/3", "2/3", 0.5], ["Ge", "1e", "2/3", "1/3", 0], ["Si", "1f", "2/3", "1/3", 0.5]], "relaxed_in": "r²SCAN", "starting_structure": "a calculated one from the Open Quantum Materials Database"}, "ground_state": {"method": "r²SCAN", "program": "our DFT code", "energy_above_hull_meV_per_atom": 5, "magnetic_order": "none"}, "notes_on_the_results": {"notes": ["Within 1.5 eV of the Fermi level the density of states, per eV and atom and averaged over about 0.1 eV, is highest (0.59) at −1.25 eV. It stays above half of that from −1.73 to −0.08 eV, which reaches beyond those 1.5 eV. Within 1.5 eV of the Fermi level it is lowest (0.13) at +0.65 eV."]}, "run_times": {"this_property": ["Our DFT code, r²SCAN single point with density of states (8 atoms, 400 k-points, 2,592-point k-mesh for the density of states): 59 s on 4 vCPUs (AMD EPYC)."]}}